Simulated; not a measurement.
{"formula": "BN", "crystal": "cubic BN", "space_group": "F-43m", "property": "how much a point defect lowers the lattice thermal conductivity", "of": {"defect": "Sn on B's site", "site": "4a (0, 0, 0)", "charge": 1, "unpaired_electrons": 0, "guest's_distance_from_that_site_in_r²SCAN_Å": 0.0, "masses_amu": {"Sn": 118.7, "B": 10.8}, "1e20_per_cm3_as_percent_of_the_atoms": 0.059}, "series": ["Defects on B's site in cubic BN, at a charge of +1, as scatterers of heat", "Sn on B's site in cubic BN, at each charge, as a scatterer of heat", "Sn on B's site in different crystals, at a charge of +1, as a scatterer of heat"], "method": {"programs": "VASP 6.6.1 for the forces, phono3py 4.13 for three-phonon scattering and the Boltzmann equation, FourPhonon 1.3 for four-phonon scattering, and our own scripts for the sum over the three lowest branches, isotope scattering (by Tamura's formula), relaxations, force constants and T-matrix", "steps": ["The defect's spin and starting structure were taken from a separate search of ours in VASP, among several structures.", "It was relaxed in r²SCAN in supercells of 64 and 216 sites, and from r²SCAN's structure in HSE06 and in PBEsol in 64, each at that method's own lattice constants, in a uniform background charge. Since one k-point can distort a defect in the small supercell, r²SCAN relaxed it there with 4 symmetric ones, and the force that one alone then leaves was taken out of the other two methods' relaxations. Its distances and stretching constants are given for the large supercell in r²SCAN, and for the small one in the other two.", "In each of those, force constants were calculated for the guest and its first neighbours, and for any far-moved or spin-bearing atoms and their neighbours, by moves of ±0.02 Å, with symmetry used for equivalent atoms. In r²SCAN's small supercell that was done for the nearest 17 atoms, out to about the second neighbours, and every method takes the outer ones' part from there. HSE06 and PBEsol take the change from the small supercell to the large one from r²SCAN. Further out, to about 7 Å, the change in the force constants comes from the defect's strain and the pure crystal's third-order constants.", "Each phonon's rate of scattering is the T-matrix's, which holds to all orders for one defect in an endless crystal (after Mingo and others, 2010). It's averaged over the defect's orientations, multiplied by the concentration, and added to the phonon's other rates. A rate that is given for a frequency is a weighted mean over the phonons within about 12% of it, each scaled to it as the fourth power (or within about 20% and as the square, for the pure crystal's). So near a sharp resonance it can be far from the rate at that very frequency. Mass and bonds interfere, so their separate parts don't add up to the whole. A resonance here is a frequency at which one scattering channel's phase shift rises through an odd multiple of π/2, where that channel scatters as strongly as it can. It may be sharp or very broad, and is counted only if the shift goes on by at least 0.1π before it falls back. The shifts are found with the crystal's spectrum smoothed over about 0.2% of its highest frequency, so a resonance that needs a sharper feature of that spectrum, such as a flat band's edge, isn't counted. In 200 tests on coarser grids of frequencies and wavevectors, 96% gave the same result within 3%. In the others the lowest resonance moved by up to 60%, or was found on only one grid.", "The pure crystal was relaxed in each method, at 0 K and with no thermal expansion. HSE06's was relaxed in r²SCAN with the hybrid's change in the forces and stress added, as found in a supercell of 64 atoms.", "Its harmonic force constants come from moving each atom by ±0.02 Å, in r²SCAN in a supercell of 216 atoms. HSE06's and PBEsol's are those, plus the method's own difference from r²SCAN in 64 atoms. Each supercell has one k-point, away from Γ, and a cutoff of 420 eV. The dipoles' long-range part has VASP's Born charges in PBEsol, and the electronic permittivity in r²SCAN from our DFT code. It's multiplied by 0.97 in HSE06 and 0.83 in PBEsol, as fitted to their distant force constants.", "Its third- and fourth-order constants were fitted to the forces in small, randomly shaken supercells, in r²SCAN and in PBEsol. HSE06 has no fit of its own. It takes r²SCAN's, with the third order multiplied by 1.06, the ratio of the two methods' cubic forces in one shaken supercell.", "The conductivity is the lattice's alone, with three-phonon, four-phonon and natural isotope scattering, and is a mean over directions unless one is named. Relaxation times were summed over a mesh of 29,791 wavevectors, except in the three lowest branches, which our own script summed over 6,000 distinct ones that crowd towards Γ. There the three- and four-phonon rates are interpolated, with the three-phonon ones near Γ calculated on meshes two and four times as fine. For longer waves than were calculated, both are taken to fall as the square of the frequency. What the full solution of the Boltzmann equation adds to the relaxation times' result was taken from a mesh of 9,261 wavevectors, and the tunnelling between branches was added."], "known_error": "This method missed our pass mark against measurements at 300 K. For 11 impurities that give few free carriers, r²SCAN's added thermal resistivity is typically off by a factor of 1.6, either way, where the mark was 1.5. The worst three are off by 2.5 to 3, and the conductivity itself typically by 22%. Of 21 pairs of their samples that differ clearly, 15 are in the right order. A twelfth impurity gave no result. It's much worse for dopants that give free carriers. For five in Si, 3C-SiC and GaN, the measured added resistivity is typically four times r²SCAN's, and can be far more, probably because the carriers' own scattering is left out. So these values aren't those of a crystal with that many free carriers. The change in the force constants is cut off beyond the nearest atoms, in every method alike. Against r²SCAN's own forces for a frozen sound wave, on ten dopants, that put the bonds' part of the scattering off by about 10% in the middle of the acoustic band, and by a typical factor of 1.5 (2.7 at worst) at the lowest frequencies tested, either way. Against published calculations of 12 defects, r²SCAN's added resistivity is within 40% for nine. For three shallow dopants it's about two to four times smaller than theirs, which we haven't explained."}, "results": {"r²SCAN": {"mean_conductivity_at_300_K_without_free_carriers_W_per_m_K": {"pure": 788, "1e17 per cm³": 782, "1e18 per cm³": 749, "1e19 per cm³": 610, "1e20 per cm³": 292, "1e21 per cm³": 73.4}, "defects_per_cm3_that_lower_it_by": {"a tenth": 2.7e+18, "half": 5e+19}, "with_1e20_defects_per_cm3": {"fall_at_300_K_percent": 63, "added_thermal_resistivity_at_300_K_m_K_per_kW": 2.2, "conductivity_at_300_K_with_part_of_the_scattering_W_per_m_K": {"the change of mass alone": 320, "the change of the bonds alone": 410}, "other_conductivities_W_per_m_K": {"at 200 K": {"pure": 1530, "with_defects": 345}, "at 400 K": {"pure": 588, "with_defects": 277}, "at 600 K": {"pure": 414, "with_defects": 244}, "with boundaries that limit free paths to 20 nm, at 300 K": {"pure": 67.5, "with_defects": 56.0}, "with boundaries that limit free paths to 100 nm, at 300 K": {"pure": 216, "with_defects": 134}, "with boundaries that limit free paths to 1000 nm, at 300 K": {"pure": 535, "with_defects": 218}}, "below_which_half_of_the_heat_is_carried_by_relaxation_times_at_300_K": {"frequency_THz": {"pure": 11}, "free_path_nm": {"pure": 270}}, "mean_scattering_rates_of_phonons_at_300_K_per_ns": {"3 THz": {"by_the_defects": 3.8, "by_their_mass_alone": 2.6, "by_their_bonds_alone": 0.16, "in_the_pure_crystal": 5.4}, "4 THz": {"by_the_defects": 29, "by_their_mass_alone": 13, "by_their_bonds_alone": 0.55, "in_the_pure_crystal": 9.0}, "6 THz": {"by_the_defects": 730, "by_their_mass_alone": 580, "by_their_bonds_alone": 3.5, "in_the_pure_crystal": 19}, "8 THz": {"by_the_defects": 98, "by_their_mass_alone": 270, "by_their_bonds_alone": 16, "in_the_pure_crystal": 27}, "12 THz": {"by_the_defects": 73, "by_their_mass_alone": 67, "by_their_bonds_alone": 170, "in_the_pure_crystal": 39}, "16 THz": {"by_the_defects": 100, "by_their_mass_alone": 57, "by_their_bonds_alone": 130, "in_the_pure_crystal": 69}}}, "lowest_resonance": {"frequency_THz": 5.5}, "the_guest's_neighbours": [{"to": "4 N", "distance_Å": 1.89, "stretching_constant_eV_per_Å2": 29.0}], "B's_neighbours_in_the_pure_crystal": [{"to": "4 N", "distance_Å": 1.56, "stretching_constant_eV_per_Å2": 9.3}], "principal_stiffnesses_against_moving_that_atom_alone_eV_per_Å2": {"Sn": [47.5, 47.5, 47.5], "B in the pure crystal": [33.1, 33.1, 33.1]}}, "HSE06": {"mean_conductivity_at_300_K_without_free_carriers_W_per_m_K": {"pure": 879, "1e17 per cm³": 872, "1e18 per cm³": 831, "1e19 per cm³": 670, "1e20 per cm³": 316, "1e21 per cm³": 80.5}, "defects_per_cm3_that_lower_it_by": {"a tenth": 2.4e+18, "half": 4.7e+19}, "with_1e20_defects_per_cm3": {"fall_at_300_K_percent": 64, "added_thermal_resistivity_at_300_K_m_K_per_kW": 2.0, "conductivity_at_300_K_with_part_of_the_scattering_W_per_m_K": {"the change of mass alone": 340, "the change of the bonds alone": 455}, "other_conductivities_W_per_m_K": {"at 200 K": {"pure": 1720, "with_defects": 376}, "at 400 K": {"pure": 651, "with_defects": 301}, "at 600 K": {"pure": 460, "with_defects": 267}, "with boundaries that limit free paths to 20 nm, at 300 K": {"pure": 69.4, "with_defects": 57.8}, "with boundaries that limit free paths to 100 nm, at 300 K": {"pure": 226, "with_defects": 140}, "with boundaries that limit free paths to 1000 nm, at 300 K": {"pure": 579, "with_defects": 231}}, "below_which_half_of_the_heat_is_carried_by_relaxation_times_at_300_K": {"frequency_THz": {"pure": 11}, "free_path_nm": {"pure": 310}}, "mean_scattering_rates_of_phonons_at_300_K_per_ns": {"3 THz": {"by_the_defects": 3.6, "by_their_mass_alone": 2.4, "by_their_bonds_alone": 0.15, "in_the_pure_crystal": 4.7}, "4 THz": {"by_the_defects": 27, "by_their_mass_alone": 12, "by_their_bonds_alone": 0.51, "in_the_pure_crystal": 8.4}, "6 THz": {"by_the_defects": 790, "by_their_mass_alone": 490, "by_their_bonds_alone": 3.2, "in_the_pure_crystal": 16}, "8 THz": {"by_the_defects": 99, "by_their_mass_alone": 310, "by_their_bonds_alone": 15, "in_the_pure_crystal": 23}, "12 THz": {"by_the_defects": 72, "by_their_mass_alone": 70, "by_their_bonds_alone": 170, "in_the_pure_crystal": 35}, "16 THz": {"by_the_defects": 100, "by_their_mass_alone": 59, "by_their_bonds_alone": 130, "in_the_pure_crystal": 65}}}, "lowest_resonance": {"frequency_THz": 5.5}, "the_guest's_neighbours": [{"to": "4 N", "distance_Å": 1.87, "stretching_constant_eV_per_Å2": 30.8}], "B's_neighbours_in_the_pure_crystal": [{"to": "4 N", "distance_Å": 1.56, "stretching_constant_eV_per_Å2": 10.5}], "principal_stiffnesses_against_moving_that_atom_alone_eV_per_Å2": {"Sn": [48.4, 48.4, 48.4], "B in the pure crystal": [34.8, 34.8, 34.8]}}, "PBEsol": {"mean_conductivity_at_300_K_without_free_carriers_W_per_m_K": {"pure": 844, "1e17 per cm³": 837, "1e18 per cm³": 799, "1e19 per cm³": 648, "1e20 per cm³": 309, "1e21 per cm³": 78.9}, "defects_per_cm3_that_lower_it_by": {"a tenth": 2.5e+18, "half": 4.9e+19}, "with_1e20_defects_per_cm3": {"fall_at_300_K_percent": 63, "added_thermal_resistivity_at_300_K_m_K_per_kW": 2.1, "conductivity_at_300_K_with_part_of_the_scattering_W_per_m_K": {"the change of mass alone": 331, "the change of the bonds alone": 441}, "other_conductivities_W_per_m_K": {"at 200 K": {"pure": 1640, "with_defects": 368}, "at 400 K": {"pure": 626, "with_defects": 292}, "at 600 K": {"pure": 436, "with_defects": 255}, "with boundaries that limit free paths to 20 nm, at 300 K": {"pure": 69.5, "with_defects": 57.8}, "with boundaries that limit free paths to 100 nm, at 300 K": {"pure": 225, "with_defects": 140}, "with boundaries that limit free paths to 1000 nm, at 300 K": {"pure": 566, "with_defects": 229}}, "below_which_half_of_the_heat_is_carried_by_relaxation_times_at_300_K": {"frequency_THz": {"pure": 11}, "free_path_nm": {"pure": 290}}, "mean_scattering_rates_of_phonons_at_300_K_per_ns": {"3 THz": {"by_the_defects": 4.1, "by_their_mass_alone": 2.8, "by_their_bonds_alone": 0.15, "in_the_pure_crystal": 5.2}, "4 THz": {"by_the_defects": 34, "by_their_mass_alone": 14, "by_their_bonds_alone": 0.53, "in_the_pure_crystal": 9.2}, "6 THz": {"by_the_defects": 550, "by_their_mass_alone": 620, "by_their_bonds_alone": 3.4, "in_the_pure_crystal": 17}, "8 THz": {"by_the_defects": 88, "by_their_mass_alone": 250, "by_their_bonds_alone": 16, "in_the_pure_crystal": 23}, "12 THz": {"by_the_defects": 72, "by_their_mass_alone": 65, "by_their_bonds_alone": 180, "in_the_pure_crystal": 37}, "16 THz": {"by_the_defects": 100, "by_their_mass_alone": 61, "by_their_bonds_alone": 120, "in_the_pure_crystal": 69}}}, "lowest_resonance": {"frequency_THz": 5.4}, "the_guest's_neighbours": [{"to": "4 N", "distance_Å": 1.88, "stretching_constant_eV_per_Å2": 29.0}], "B's_neighbours_in_the_pure_crystal": [{"to": "4 N", "distance_Å": 1.56, "stretching_constant_eV_per_Å2": 10.0}], "principal_stiffnesses_against_moving_that_atom_alone_eV_per_Å2": {"Sn": [45.6, 45.6, 45.6], "B in the pure crystal": [33.0, 33.0, 33.0]}}}, "agreement": "At 300 K, 1e20 of these defects per cm³ lower the mean conductivity by 63% in r²SCAN, 64% in HSE06 and 63% in PBEsol. So the methods agree closely on the added resistivity, whose largest value is 1.07 times the smallest. Beside that of the B that it replaces, the guest's mean stiffness is 43% higher in r²SCAN, 39% higher in HSE06 and 38% higher in PBEsol. In every method the change of mass alone scatters more than that of the bonds. The lowest resonance is at 5.5 THz in r²SCAN, 5.5 THz in HSE06 and 5.4 THz in PBEsol.", "structure": {"host": {"cell_in_Å": {"r²SCAN": {"a": 3.613}, "HSE06": {"a": 3.597}, "PBEsol": {"a": 3.607}}, "sites_in_r²SCAN": [["B", "4a", 0.0, 0.0, 0.0], ["N", "4c", 0.25, 0.25, 0.25]], "starting_structure": "a measured one from the Crystallography Open Database"}, "the_guest's_place_in_r²SCAN_as_fractions_of_the_cell": [0.0, 0.0, 0.0], "nearby_atoms_in_r²SCAN_in_Å_from_the_guest_with_x_along_a_and_y_in_the_plane_of_a_and_b": [["Sn", 0.0, 0.0, 0.0], ["N", 1.09, 1.09, 1.09], ["N", -1.09, -1.09, 1.09], ["N", -1.09, 1.09, -1.09], ["N", 1.09, -1.09, -1.09], ["B", 1.88, 1.88, 0.02], ["B", -1.88, -1.88, 0.02], ["B", -1.88, 0.02, -1.88], ["B", -0.02, 1.88, -1.88], ["B", 1.88, 0.02, 1.88], ["B", -0.02, -1.88, 1.88], ["B", 1.88, -1.88, -0.02], ["B", 0.02, -1.88, -1.88], ["B", 1.88, -0.02, -1.88], ["B", -1.88, 1.88, -0.02], ["B", -1.88, -0.02, 1.88], ["B", 0.02, 1.88, 1.88]]}, "notes": {"on all the methods": ["These values are for this defect alone, spread at random, with no clusters or precipitates. The higher concentrations may be far more than the crystal can dissolve.", "A charged defect comes with free carriers or with other defects that balance its charge, and their own scattering is left out, as is any heat that carriers conduct. For a shallow dopant, the free carriers can scatter more than the dopant does.", "The charge's pull on the ions is included only within the supercell. In 16 tests in r²SCAN, carrying it on to 11 Å by Coulomb's law typically raised the added resistivity by about 10% (from −4 to +21%), so it's probably a little low here, unless other charges screen that pull. The rates at the lowest frequencies typically rose by half, and at most nearly threefold, while some others fell. In 56 more tests it moved the lowest resonance by over 10% in about a tenth, and at most by a factor of two.", "Spin–orbit coupling is left out.", "In r²SCAN, the added resistivity at 1e20 per cm³ changes by 1.7% without the finest mesh of wavevectors, by relaxation times, and by 1.1% if the second neighbours' own force constants come from the strain alone.", "In the small supercell, one k-point leaves a force of up to 0.14 eV/Å in r²SCAN on the structure that was relaxed with several. So the defect feels its periodic images strongly there, and the other methods' differences from r²SCAN are less sure.", "The pure crystal's own force constants and scattering rates were calculated once beforehand, in 86 core-hours, which the runs below leave out.", "VASP prints its BRMIX warning once in a charged cell's first, rough run, since that starts from neutral atoms' density. That one is harmless."]}, "run_times": ["r²SCAN relaxation in VASP (64 atoms): 139 s on 32 vCPUs (AMD EPYC).", "r²SCAN relaxation in VASP, 2 runs (64 to 216 atoms): 32 to 1,095 s each on 16 vCPUs (Intel Xeon).", "r²SCAN force constants in VASP, 2 runs (64 to 216 atoms): 409 to 2,627 s each on 16 vCPUs (Intel Xeon).", "the change in the force constants, and the supercell's stability, 4 runs: 2 s each on 4 vCPUs (AMD EPYC, Intel Xeon).", "the T-matrix, and the Boltzmann equation in phono3py, 3 runs: 271 to 393 s each on 16 vCPUs (AMD EPYC, Intel Xeon).", "the scattering's phase shifts, for any resonances, 3 runs: 87 to 110 s each on 16 vCPUs (AMD EPYC, Intel Xeon).", "HSE06 relaxation in VASP (64 atoms): 129 s on 16 vCPUs (AMD EPYC).", "HSE06 force constants in VASP (64 atoms): 651 s on 16 vCPUs (AMD EPYC).", "PBEsol relaxation in VASP (64 atoms): 46 s on 16 vCPUs (AMD EPYC).", "PBEsol force constants in VASP (64 atoms): 96 s on 16 vCPUs (Intel Xeon)."]}